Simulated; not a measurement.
{"formula": "Fe2Ti3W(PO4)6", "space_group": "P1", "property": "band gap and magnetic moments under pressure", "method": {"name": "r²SCAN+U (U = 2.5 eV on Fe, 1.4 eV on Ti and 3 eV on W), from cells of slightly less and more volume with the shape and atoms relaxed, at 0 K", "program": "dft", "known_error": "In our tests of r²SCAN on nine mostly stiff crystals without moments, the gap's dE/d ln V was on average 1.0 eV from the measured one and its dE/dP 7 meV per GPa, though a soft crystal's error per GPa can be many times that, and those tests say nothing of a magnet's slopes."}, "notes": ["The slopes leave out spin–orbit coupling, which can change them.", "The remaining notes are on the crystal's structure and ground state.", "The gap in r²SCAN+U may be too narrow, but a U on Mo or W can also open a gap in a crystal that is really a metal.", "The magnetic orders were compared without spin–orbit coupling, which is strong on W, and can change which is lowest.", "r²SCAN+U can choose the wrong magnetic order, or give one to a crystal that really has none.", "With a U, an order of the d orbitals can distort a crystal far more than it really does."], "caution": "The crystal's structure or ground state is in some doubt; see the notes after the results.", "values": {"gap_slope_with_pressure_meV_per_GPa": null, "gap_slope_with_log_volume_eV": null, "least_direct_gap_slope_with_log_volume_eV": null, "log_moment_slope_with_log_volume": null, "hydrostatic_bulk_modulus_GPa": null}, "structure": {"cell": {"a": 8.489, "b": 8.571, "c": 8.576, "alpha": 60.68, "beta": 60.95, "gamma": 60.83}, "sites": [["Fe", "1a", 0, 0, 0], ["Fe", "1a", 0.496, 0.4954, 0.497], ["Ti", "1a", 0.1392, 0.1398, 0.1394], ["Ti", "1a", 0.3519, 0.3488, 0.3505], ["Ti", "1a", 0.6425, 0.6435, 0.6447], ["W", "1a", 0.8591, 0.8575, 0.86], ["P", "1a", 0.0479, 0.4542, 0.7437], ["P", "1a", 0.2532, 0.9496, 0.5371], ["P", "1a", 0.4513, 0.7436, 0.045], ["P", "1a", 0.5388, 0.2518, 0.9516], ["P", "1a", 0.7455, 0.0441, 0.4535], ["P", "1a", 0.9478, 0.5341, 0.2549], ["O", "1a", 0.0233, 0.6092, 0.7971], ["O", "1a", 0.0516, 0.264, 0.9047], ["O", "1a", 0.0988, 0.9475, 0.7312], ["O", "1a", 0.1063, 0.4744, 0.3315], ["O", "1a", 0.185, 0.9839, 0.3867], ["O", "1a", 0.2441, 0.4264, 0.5836], ["O", "1a", 0.259, 0.9052, 0.0487], ["O", "1a", 0.329, 0.107, 0.4797], ["O", "1a", 0.3898, 0.181, 0.9851], ["O", "1a", 0.4128, 0.754, 0.5606], ["O", "1a", 0.4231, 0.5827, 0.2379], ["O", "1a", 0.4801, 0.3252, 0.1099], ["O", "1a", 0.507, 0.6789, 0.8803], ["O", "1a", 0.5588, 0.4125, 0.7584], ["O", "1a", 0.5853, 0.2392, 0.4235], ["O", "1a", 0.6063, 0.7982, 0.0222], ["O", "1a", 0.6791, 0.8798, 0.5076], ["O", "1a", 0.7359, 0.097, 0.9497], ["O", "1a", 0.7513, 0.5546, 0.4145], ["O", "1a", 0.7995, 0.0191, 0.6088], ["O", "1a", 0.8831, 0.5086, 0.6765], ["O", "1a", 0.9061, 0.0496, 0.2629], ["O", "1a", 0.9469, 0.7285, 0.1009], ["O", "1a", 0.9818, 0.3856, 0.1852]], "relaxed_in": "r²SCAN+U (U = 2.5 eV on Fe, 1.4 eV on Ti and 3 eV on W)", "starting_structure": "a calculated one from the Materials Project"}, "ground_state": {"method": "r²SCAN+U", "program": "dft", "energy_above_hull_meV_per_atom": 22, "band_gap_eV": 0.88, "band_gap_with_spin_orbit_eV": 0.87, "magnetic_order": "ferrimagnetic", "kind_of_order_is_decided_in_this_method": false}, "notes_on_the_results": {"notes": ["Under pressure the cell's shape doesn't follow smoothly, so the numbers that follow may be far off, and don't count as results. With 2% less and more volume (steps of 0.02 in ln V), and the shape and atoms relaxed, in the same magnetic order, the pressure changes by +3.34 and −2.76 GPa, which is a bulk modulus of 152 GPa. Each 1% of volume changes a by 0.63%, b by 0.07% and c by 0.51%, and the angles too. The r²SCAN+U gap changes by −2 meV when squeezed and by +26 meV when stretched. Those make no single slope. The squeezed side alone gives a dE/d ln V of 0.10 eV and the stretched side 1.32, and neither counts as a result. The least direct gap changes by −2 meV when squeezed and by +26 meV when stretched. Those make no single slope. The squeezed side alone gives a dE/d ln V of 0.10 eV and the stretched side 1.32, and neither counts as a result. The integral of the spin density's size, which is 0.33 μB per atom, changes by −0.25% when squeezed and by +0.17% when stretched, so d ln m/d ln V is 0.11. The net moment doesn't change.", "The remaining notes are on the crystal's structure and ground state.", "The crystal's structure is within 0.1 Å of space group R3.", "The crystal's relaxation began in space group R3 with 36 atoms in the primitive cell, and didn't keep that symmetry.", "The lowest calculated mixture of competing phases rests on the fitted energy of W, with which that metal's compounds are usually off by 0.1 eV for each of its atoms, and seldom by over 0.3. Alloys and other metal-rich compounds of W are left out in r²SCAN+U, and one of them might lower the mixture.", "The magnetic order is undecided, since the lowest states are too close to rank with confidence."]}, "run_times": {"this_property": ["r²SCAN+U relaxation in a fixed cell, 11 runs (36 atoms, 108 k-points, spin-polarised): from 3.2 min (1 step) to 39 min (12 steps) on 16 vCPUs (AMD EPYC), summing to 3.4 h.", "r²SCAN+U single point with band energies, 3 runs (36 atoms, 108 k-points, spin-polarised): from 2.0 min to 6.0 min (both of those: bands at 50 k-points) on 16 vCPUs (AMD EPYC), summing to 10 min.", "Together these used 57 vCPU-hours."]}}